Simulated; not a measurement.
{"material": "amorphous Al₀.₇Zr₀.₃O₁.₆₅ on GaN", "family": "amorphous insulators on GaN and silicon carbide", "design": {"channel": "GaN", "host": "Al", "guest": "Zr", "share": 0.3, "nitrogen": 0}, "what": "one cell of amorphous Al₀.₇Zr₀.₃O₁.₆₅", "formula": "Al30Zr13O71", "method": "Quenched from the melt with the learned potential PET-MAD, which also gave the vibrations, and relaxed with its cell in r²SCAN (our DFT code). The gap with vibrations is from one snapshot, so its difference from the gap at rest is noisy. A gap is at Γ. It passes over one filled level for every 20 anions, and up to as many empty ones that are spread over fewer than ten atoms. The optical permittivity is from r²SCAN in VASP.", "check_against_measurements": {"summary": "Barriers for holes were compared with 18 photoemission values from three groups, mostly of simple oxides on GaN. A change of insulator within one group's values was 0.63 eV off, against 1.03 eV for predicting no change, but among the metal oxides alone it was hardly better than predicting no change. Barriers for electrons failed the same check (1.6 eV off, no better than no change), and oxynitrides, the interface's own dipole and the other properties are unchecked.", "properties": {"barrier for holes": {"bar": "missed, with an error in a change of 0.63 eV, where 0.5 was allowed and predicting no change gives 1.03", "least_change_taken_as_resolved": "0.65 eV"}}, "failed": {"barrier for electrons": "an error in a change of 1.63 eV, against a bar of 0.50 and 1.60 for predicting no change"}}, "caveats": ["The hybrid's gaps of these glasses can miss those of real films by about 2 eV either way. Silica's is 9.9 eV against a measured 8.9 (Afanas'ev and Stesmans, 2000), and MgO's barriers on GaN are 2.3 eV for holes and 0.1 for electrons, against a measured 1.2 and 2.8 (Supardan and colleagues, 2019)."], "caution": "Some of these results are doubtful; see the notes after them.", "quench_ps": 13.8, "partly_crystallised": false, "density_g_cm3": 3.766, "optical_permittivity_zz": 3.312, "gap_ev": {"r2scan": 4.618, "hse06": 5.711, "dielectric_dependent_pbe0": 6.919, "dielectric_dependent_pbe0_with_vibrations": 6.851}, "cations": {"Al": {"anions_around": 4.533, "median_bond_angstrom": 1.809}, "Zr": {"anions_around": 6.231, "median_bond_angstrom": 2.144}}, "largest_force_left_ev_angstrom": 0.045, "structure_from_learned_potential": {"lattice_angstrom": [[11.138, 0.0, 0.0], [0.0, 11.138, 0.0], [0.0, 0.0, 11.138]], "sites_fractional": [["O", 0.6142, 0.1802, 0.8877], ["Al", 0.1296, 0.13, 0.6182], ["O", 0.1597, 0.235, 0.8641], ["O", 0.482, 0.6735, 0.0683], ["Al", 0.8577, 0.5278, 0.2511], ["O", 0.5512, 0.7239, 0.3867], ["Zr", 0.8921, 0.2828, 0.4626], ["Zr", 0.6549, 0.7681, 0.7081], ["Al", 0.012, 0.7465, 0.3615], ["O", 0.5819, 0.1615, 0.2221], ["O", 0.9059, 0.9234, 0.6723], ["Al", 0.6528, 0.0278, 0.895], ["O", 0.9848, 0.1078, 0.5282], ["Zr", 0.2667, 0.0136, 0.1567], ["O", 0.3929, 0.282, 0.7866], ["Zr", 0.969, 0.0395, 0.08], ["Al", 0.8643, 0.9347, 0.8364], ["Al", 0.4301, 0.62, 0.7426], ["O", 0.3317, 0.1178, 0.3013], ["Zr", 0.2377, 0.254, 0.4075], ["O", 0.3306, 0.8878, 0.8475], ["O", 0.7864, 0.9909, 0.9822], ["O", 0.433, 0.2461, 0.4569], ["O", 0.3011, 0.3724, 0.9815], ["O", 0.1555, 0.0681, 0.0144], ["Zr", 0.468, 0.2652, 0.9512], ["O", 0.7196, 0.2978, 0.3654], ["O", 0.566, 0.1513, 0.6514], ["Zr", 0.978, 0.3011, 0.1749], ["O", 0.0022, 0.9635, 0.9037], ["O", 0.2702, 0.4012, 0.327], ["Al", 0.2721, 0.8817, 0.7007], ["O", 0.1468, 0.2808, 0.1443], ["O", 0.6313, 0.3678, 0.7256], ["O", 0.7764, 0.0647, 0.7773], ["O", 0.9058, 0.4232, 0.5611], ["O", 0.0903, 0.0283, 0.2281], ["Al", 0.8478, 0.5678, 0.5375], ["Zr", 0.2108, 0.6412, 0.5717], ["O", 0.1378, 0.81, 0.625], ["O", 0.5, 0.0044, 0.4102], ["Al", 0.2174, 0.2342, 0.0148], ["Al", 0.7564, 0.4581, 0.7686], ["O", 0.2943, 0.8824, 0.3273], ["Al", 0.1138, 0.0713, 0.8531], ["Al", 0.5329, 0.9981, 0.6321], ["Zr", 0.4842, 0.3239, 0.6226], ["O", 0.9229, 0.4018, 0.3204], ["O", 0.6529, 0.8655, 0.2492], ["O", 0.3214, 0.6265, 0.2202], ["O", 0.0011, 0.8964, 0.4233], ["Al", 0.6469, 0.438, 0.3762], ["O", 0.9584, 0.2074, 0.0006], ["O", 0.056, 0.2225, 0.3614], ["Al", 0.3347, 0.9817, 0.4406], ["Al", 0.9928, 0.8385, 0.5743], ["O", 0.1491, 0.5133, 0.6714], ["O", 0.8673, 0.1426, 0.2221], ["O", 0.3347, 0.8673, 0.0951], ["Al", 0.0546, 0.0476, 0.3858], ["Al", 0.9796, 0.284, 0.8577], ["O", 0.5444, 0.6555, 0.627], ["Al", 0.7199, 0.8994, 0.1032], ["Al", 0.7244, 0.2187, 0.2221], ["O", 0.7604, 0.5502, 0.4004], ["O", 0.5658, 0.4523, 0.5088], ["O", 0.9444, 0.6752, 0.9953], ["O", 0.1951, 0.0589, 0.4763], ["O", 0.5364, 0.4152, 0.0218], ["O", 0.7614, 0.317, 0.108], ["Zr", 0.2423, 0.4079, 0.7862], ["O", 0.5776, 0.9498, 0.0179], ["Al", 0.9642, 0.7541, 0.1326], ["Al", 0.5132, 0.6036, 0.4862], ["O", 0.7905, 0.7902, 0.836], ["O", 0.204, 0.269, 0.5897], ["O", 0.9415, 0.6964, 0.5136], ["O", 0.5376, 0.7068, 0.8355], ["O", 0.3583, 0.5943, 0.4641], ["Al", 0.7918, 0.6777, 0.9483], ["O", 0.3385, 0.5677, 0.865], ["Al", 0.6912, 0.4402, 0.0463], ["Al", 0.5948, 0.876, 0.3991], ["O", 0.3855, 0.4753, 0.6709], ["Al", 0.8842, 0.0859, 0.6541], ["O", 0.0033, 0.1564, 0.7446], ["Al", 0.3622, 0.5216, 0.3263], ["O", 0.5783, 0.9339, 0.7782], ["O", 0.7157, 0.538, 0.1721], ["O", 0.9104, 0.6752, 0.2612], ["O", 0.7464, 0.5272, 0.9177], ["Al", 0.7028, 0.2179, 0.7403], ["O", 0.1522, 0.682, 0.3977], ["O", 0.0971, 0.785, 0.2057], ["Al", 0.0316, 0.5354, 0.9961], ["O", 0.7727, 0.5922, 0.6779], ["O", 0.6369, 0.8884, 0.557], ["O", 0.9485, 0.4749, 0.1158], ["O", 0.0467, 0.4311, 0.8795], ["Zr", 0.3371, 0.5439, 0.0416], ["O", 0.7106, 0.7437, 0.0643], ["O", 0.8835, 0.8879, 0.1445], ["Al", 0.4858, 0.1482, 0.3401], ["O", 0.5216, 0.5104, 0.2961], ["O", 0.1855, 0.0226, 0.7215], ["Al", 0.2353, 0.7479, 0.271], ["O", 0.79, 0.2005, 0.5965], ["O", 0.1709, 0.5852, 0.0398], ["O", 0.8313, 0.321, 0.8052], ["Zr", 0.452, 0.8334, 0.9554], ["O", 0.3812, 0.9505, 0.5949], ["O", 0.3587, 0.1551, 0.048], ["Zr", 0.5967, 0.6772, 0.2035], ["O", 0.3293, 0.7249, 0.6771]]}, "structure_after_r2scan": {"lattice_angstrom": [[11.239, 0.03, -0.027], [0.03, 11.093, -0.045], [-0.027, -0.045, 11.075]], "sites_fractional": [["O", 0.6132, 0.1818, 0.8874], ["Al", 0.1297, 0.13, 0.6188], ["O", 0.1641, 0.2335, 0.8644], ["O", 0.4808, 0.6753, 0.0688], ["Al", 0.8569, 0.5283, 0.2517], ["O", 0.5532, 0.7245, 0.3848], ["Zr", 0.8924, 0.2837, 0.4641], ["Zr", 0.6534, 0.7678, 0.7085], ["Al", 0.0108, 0.745, 0.3641], ["O", 0.5818, 0.1641, 0.2221], ["O", 0.9089, 0.9246, 0.6737], ["Al", 0.6538, 0.0295, 0.8962], ["O", 0.9864, 0.1081, 0.53], ["Zr", 0.2649, 0.0116, 0.157], ["O", 0.3953, 0.2857, 0.7865], ["Zr", 0.9688, 0.0388, 0.0811], ["Al", 0.8641, 0.9346, 0.8365], ["Al", 0.4314, 0.6194, 0.7419], ["O", 0.3311, 0.1167, 0.3013], ["Zr", 0.2364, 0.2538, 0.4074], ["O", 0.3325, 0.889, 0.847], ["O", 0.787, 0.9917, 0.9827], ["O", 0.4311, 0.2446, 0.4571], ["O", 0.3008, 0.372, 0.9854], ["O", 0.1549, 0.0666, 0.0152], ["Zr", 0.4663, 0.2637, 0.9533], ["O", 0.7215, 0.2993, 0.3646], ["O", 0.5663, 0.1516, 0.6498], ["Zr", 0.979, 0.3014, 0.1762], ["O", 0.0011, 0.964, 0.9042], ["O", 0.2729, 0.4008, 0.3295], ["Al", 0.2723, 0.8813, 0.7002], ["O", 0.1466, 0.2797, 0.147], ["O", 0.6319, 0.369, 0.722], ["O", 0.7752, 0.0644, 0.7765], ["O", 0.9039, 0.4243, 0.5652], ["O", 0.0889, 0.028, 0.2292], ["Al", 0.8465, 0.5694, 0.5388], ["Zr", 0.2155, 0.6372, 0.5728], ["O", 0.1395, 0.807, 0.6264], ["O", 0.4985, 0.0035, 0.408], ["Al", 0.2176, 0.2338, 0.0168], ["Al", 0.7562, 0.4577, 0.7669], ["O", 0.2921, 0.8806, 0.3276], ["Al", 0.1125, 0.0718, 0.8545], ["Al", 0.5315, 0.9984, 0.6334], ["Zr", 0.4843, 0.3256, 0.6206], ["O", 0.9231, 0.4032, 0.322], ["O", 0.656, 0.8662, 0.2502], ["O", 0.317, 0.6242, 0.2189], ["O", 0.0028, 0.8959, 0.4253], ["Al", 0.6473, 0.4391, 0.3738], ["O", 0.9604, 0.2076, 0.0009], ["O", 0.055, 0.2235, 0.3628], ["Al", 0.335, 0.9817, 0.4401], ["Al", 0.9953, 0.8376, 0.577], ["O", 0.1495, 0.5132, 0.6736], ["O", 0.8669, 0.1427, 0.2212], ["O", 0.3383, 0.8698, 0.0929], ["Al", 0.0552, 0.0468, 0.3872], ["Al", 0.9755, 0.2846, 0.8581], ["O", 0.5441, 0.655, 0.6267], ["Al", 0.7215, 0.8997, 0.104], ["Al", 0.7246, 0.2187, 0.2209], ["O", 0.7598, 0.5508, 0.4012], ["O", 0.5639, 0.4525, 0.505], ["O", 0.9431, 0.674, 0.9951], ["O", 0.1958, 0.0597, 0.4758], ["O", 0.537, 0.4142, 0.0213], ["O", 0.7619, 0.316, 0.1065], ["Zr", 0.242, 0.4057, 0.7857], ["O", 0.5804, 0.9518, 0.0196], ["Al", 0.965, 0.7529, 0.1333], ["Al", 0.5141, 0.6056, 0.4842], ["O", 0.7906, 0.7903, 0.8353], ["O", 0.2032, 0.2693, 0.5911], ["O", 0.9387, 0.6977, 0.5146], ["O", 0.5384, 0.7069, 0.8361], ["O", 0.3611, 0.5992, 0.4595], ["Al", 0.7921, 0.6771, 0.9472], ["O", 0.3416, 0.5654, 0.8628], ["Al", 0.6903, 0.4385, 0.0446], ["Al", 0.5955, 0.8766, 0.3986], ["O", 0.382, 0.4766, 0.6651], ["Al", 0.8851, 0.0866, 0.6549], ["O", 0.0025, 0.158, 0.7471], ["Al", 0.3649, 0.5203, 0.3238], ["O", 0.5769, 0.9352, 0.7801], ["O", 0.7165, 0.5369, 0.1717], ["O", 0.9107, 0.6753, 0.2619], ["O", 0.7456, 0.5267, 0.9173], ["Al", 0.7012, 0.2173, 0.7387], ["O", 0.1497, 0.679, 0.4005], ["O", 0.0974, 0.7828, 0.2061], ["Al", 0.0316, 0.5348, 0.9949], ["O", 0.7704, 0.5935, 0.6786], ["O", 0.6346, 0.8885, 0.5579], ["O", 0.9508, 0.4748, 0.1165], ["O", 0.0445, 0.429, 0.8783], ["Zr", 0.3358, 0.5465, 0.04], ["O", 0.7104, 0.7438, 0.0629], ["O", 0.8843, 0.8869, 0.144], ["Al", 0.4845, 0.1479, 0.3385], ["O", 0.5223, 0.5106, 0.2915], ["O", 0.1835, 0.0213, 0.7216], ["Al", 0.2322, 0.7443, 0.2756], ["O", 0.7905, 0.1996, 0.5954], ["O", 0.1703, 0.5874, 0.0325], ["O", 0.8282, 0.32, 0.8065], ["Zr", 0.4547, 0.8367, 0.9544], ["O", 0.3808, 0.9518, 0.595], ["O", 0.3573, 0.1536, 0.0491], ["Zr", 0.5977, 0.678, 0.2015], ["O", 0.3314, 0.7251, 0.6771]]}, "notes_on_the_results": {"known_limit": "Against 12 measured cases on GaN and SiC, ten of this method's conduction edges were within about 0.8 eV, as often high as low. MgO's was about 3 eV too low, and that of an oxide of Al and Ti 1.5 eV too high. So a change in the barrier for electrons between insulators was no better than predicting none. "}, "run_times": ["r²SCAN and HSE06 on the channel's crystal in our DFT code (4 atoms): 11 s on 16 vCPUs (Intel Xeon).", "melt, quench and vibrations of the glass with PET-MAD, 6 runs (114 atoms): 2,028 to 2,134 s each on 4 vCPUs (AMD EPYC).", "r²SCAN relaxation of the glass in our DFT code, 6 runs (114 atoms): 77 to 222 s each on 16 vCPUs (AMD EPYC, Intel Xeon).", "levels of the glass in our DFT code, once with HSE06 and twice with dielectric-dependent PBE0, 6 runs (114 atoms): 200 to 488 s each on 16 vCPUs (AMD EPYC, Intel Xeon).", "melt and quench of the insulator on the channel with PET-MAD, 10 runs (299 atoms): 721 to 2,574 s each on 16 vCPUs (AMD EPYC, Intel Xeon).", "r²SCAN relaxation of the stack in our DFT code, 10 runs (389 atoms): 317 to 561 s each on 16 vCPUs (AMD EPYC, Intel Xeon)."]}